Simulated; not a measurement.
{"formula": "Ag3BiTe3", "space_group": "R-3", "property": "lattice thermal conductivity", "of": {"temperature_K": 600}, "method": {"name": "the phonons' Boltzmann equation with three-phonon, four-phonon and isotope scattering, and wave-like tunnelling between branches, on forces from r²SCAN+rVV10", "program": "The DFT code, phono3py 4.13 and FourPhonon 1.3, with our own scripts for the force constants", "known_error": "In our tests near 300 K, some in PBEsol, crystals that were too anharmonic for this method or had imaginary modes came out at 0.3 to 4 times the measured value."}, "notes": ["The crystal is taken as perfectly ordered, and any mixing of its elements on one kind of site, as in a solid solution, would usually lower the conductivity, and greatly if their masses differ widely.", "Wavevectors q are in the reciprocal axes of the conventional cell.", "The vibrations are calculated without spin–orbit coupling, which can shift them with such heavy atoms.", "The remaining notes are on the crystal's structure and ground state.", "The ground state's two gaps alone don't show whether spin–orbit coupling has inverted the bands.", "r²SCAN+rVV10 puts Cu's and Ag's filled d levels too high, so such a compound's gap is typically 0.6 to 1.1 eV too narrow, and can close.", "With spin–orbit coupling a gap in r²SCAN+rVV10 is usually too narrow, unless the bands are inverted, so it needn't be nearer the real one than the gap without."], "caution": "Some of these results are doubtful; see the notes after them.", "values": {"conductivity_W_per_m_K": null}, "structure": {"cell": {"a": 7.717, "c": 22.679}, "sites": [["Ag", "18f", 0.0085, 0.3693, 0.3658], ["Bi", "6c", 0, 0, 0.1681], ["Te", "18f", 0.0005, 0.685, 0.4256]], "relaxed_in": "r²SCAN+rVV10", "starting_structure": "a calculated one from the Alexandria database"}, "ground_state": {"method": "r²SCAN+rVV10", "program": "dft", "energy_above_hull_meV_per_atom": 35, "magnetic_order": "none"}, "notes_on_the_results": {"notes": ["The conductivity isn't settled, since in displacements as large as thermal motion's at 600 K the cubic forces are 41.0% of the harmonic ones, and we trust force constants of the lattice at rest only up to 30%. The fitted force constants give no imaginary phonon.", "Its phonons' widths are on average 53.6% of their frequencies, counting none as over 100%, where we trust this perturbation theory only up to 8%. Without four-phonon scattering, whose calculated rates are unsure once they are so high, the mean width would be 30.9%. The solution itself came to 0.24 W/(m K), as a mean over directions. That and the figures below may be far off, and count as no values. In our tests, crystals that were too anharmonic mostly came out at 0.4 to 0.9 times their measured conductivities, but CuI at 4 times. The force constants were fitted to the forces in 100 randomly displaced supercells, with Born charges found by perturbation theory with r²SCAN.", "By direction, the solution came to 0.23 W/(m K) in the plane of a and b, and 0.26 along c.", "The heat capacity is 1.48 MJ/(m³ K). In displacements as large as classical thermal motion's, the cubic forces are 41% of the harmonic ones. The strongest bonds set that figure, which says little of a loosely held atom. Over all the modes, most of which carry little heat, the phonons' widths are on average 53.6% of their frequencies, and would be 30.9% without four-phonon scattering. Four-phonon collisions make 50% of the scattering of those that carry the heat.", "Half of the heat is carried by phonons below 38 cm⁻¹, and nine tenths below 108, in a spectrum that reaches 143. Half is carried by free paths of over 0.13 nm, in modes that hold 7.0% of the heat capacity. Half is carried by phonons that are faster than 0.75 km/s, and half by those that live longer than 0.20 ps. These medians follow whichever modes still carry the heat, so more scattering can raise them.", "By frequency, in steps of 20 cm⁻¹ from zero, the shares of the heat are 34, 18, 15, 12, 8 and 10%, with 4% above 120. By branch, counted from the lowest at each wavevector, the first 6 carry 20, 10, 12, 2, 3 and 3%, and the other 36 together 50%.", "These are the 8 modes with the largest shares of the heat on this mesh of 729 wavevectors, each with its number of equivalent wavevectors, its frequency, speed and lifetime, and their joint share: branch 1 at q = (1/9, 0, 0), ×6, 6 cm⁻¹, 1.1 km/s, 6.4 ps, 6.0%; branch 3 at q = (1/9, 0, 0), ×6, 14 cm⁻¹, 2.4 km/s, 0.99 ps, 4.2%; branch 3 at q = (0, 0, 1/3), ×2, 14 cm⁻¹, 2.8 km/s, 1.4 ps, 2.5%; branch 2 at q = (1/9, 0, 1/3), ×6, 10 cm⁻¹, 1.3 km/s, 1.7 ps, 1.8%; branch 2 at q = (1/9, 0, 0), ×6, 9 cm⁻¹, 1.5 km/s, 0.74 ps, 1.2%; branch 1 at q = (2/9, 0, 0), ×6, 12 cm⁻¹, 0.99 km/s, 2.5 ps, 1.2%; branch 1 at q = (0, 1/9, 1/3), ×6, 9 cm⁻¹, 1.3 km/s, 1.1 ps, 1.1%; branch 3 at q = (1/9, 0, 1/3), ×6, 19 cm⁻¹, 2.1 km/s, 0.33 ps, 0.9%. The modes nearest Γ also stand for the longer waves that the mesh misses, so their shares, and those of the lowest frequencies, depend on the mesh. The four-phonon rates are sampled at random, so the lifetime and share of a mode that is scattered mostly that way can be far off.", "It would be 14% higher without four-phonon scattering, the same with one isotope of each element, and the same by relaxation times, which treat every collision as resisting the flow. Tunnelling between modes gives 91% of it, or 0.21 W/(m K), which is left out of the shares of the heat above. In grains of 100 nm, whose walls scatter every phonon, it is 0.24 W/(m K), or 100% as much. That includes 0.21 W/(m K) of tunnelling, which was calculated again with the walls' scattering added to the modes' widths. Of the heat in those grains, tunnelling aside, half is carried below 39 cm⁻¹ and nine tenths below 108, and the lowest three branches carry 40%. With tunnelling, the conductivity within such a grain is 0.23 W/(m K) along a, 0.23 along b and 0.26 along c. Tunnelling isn't calculated again for the mean values without four-phonon scattering and with one isotope of each element, but is held at 0.21 W/(m K).", "By the fitted force constants, the lowest optical mode at Γ is 31 cm⁻¹, with 49% of its kinetic energy on Ag, 37% on Bi and 14% on Te; and the lowest mode of the waves that double the cell, at q = (1/2, 0, 1/2), is 20 cm⁻¹, moving the atoms mostly perpendicular to c, with 42% of its kinetic energy on Ag, 38% on Bi and 21% on Te. Under 40 cm⁻¹ the fit can be off by tens of cm⁻¹, and can hide a weak instability. A mode can be low because its atoms are heavy, so these shares needn't show which atom is held most loosely.", "At 600 K its phonons are strongly damped. Heat then also shifts their frequencies, which is left out, and can change the value by a third or more.", "A separate calculation of its harmonic spectrum, by frozen waves, found no imaginary mode at its own wavevectors."]}, "run_times": {"this_property": ["Drawing of randomly displaced supercells: 2 s on 4 vCPUs (Intel Xeon).", "r²SCAN+rVV10 single point, 104 runs: from 9 s (42 atoms, 6 k-points) to 1.8 min (70 atoms, 2×2×2 k-mesh) on 16 vCPUs, summing to 56 min.", "r²SCAN DFPT permittivity and Born charges with their ground state (14 atoms, 4×4×4 k-mesh, 7×7×7 k-mesh for the density and further k-points of its own for the field's response): 4.1 min on 16 vCPUs (AMD EPYC).", "phono3py and FourPhonon, phonon Boltzmann transport with three-phonon scattering and randomly sampled four-phonon processes, after a fit of force constants to given forces (14 atoms, 729 three-phonon q-points): 6.5 min on 16 vCPUs (AMD EPYC).", "Together these used 18 vCPU-hours."]}}